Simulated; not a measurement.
{"formula": "Cs3NaCr2Cl9", "space_group": "P-3m1", "property": "band gap", "method": {"name": "HSE06, without phonons or spin–orbit coupling", "program": "dft", "known_error": "In our tests on 44 magnetic insulators of 3d metals, HSE06 missed the measured gap, mostly an edge of absorption, by 0.7 eV on average, and was usually too wide."}, "notes": ["HSE06 can hold up moments and open a false gap in a compound that is really a metal, as many with one d electron or a mixed valence are.", "The remaining notes are on the crystal's structure and ground state.", "r²SCAN+U+rVV10 can choose the wrong magnetic order, or give one to a crystal that really has none."], "caution": "The crystal's structure or ground state is in some doubt; see the notes after the results.", "structure": {"cell": {"a": 7.159, "c": 8.832}, "sites": [["Cs", "1a", 0, 0, 0], ["Cs", "2d", "1/3", "2/3", 0.3403], ["Na", "1b", 0, 0, 0.5], ["Cr", "2d", "1/3", "2/3", 0.8375], ["Cl", "3e", 0.5, 0, 0], ["Cl", "6i", 0.1754, 0.8246, 0.6845]], "relaxed_in": "r²SCAN+U+rVV10 (U = 1 eV on Cr)", "starting_structure": "a calculated one from the Alexandria database"}, "values": {"band_gap_eV": 0.49, "gap_type": "direct", "valence_top_at": "L", "conduction_bottom_at": "L", "least_direct_gap_eV": 0.49, "sizes_of_the_largest_moments_within_atomic_spheres_μB": {"Cr": 3.14}}, "ground_state": {"method": "r²SCAN+U+rVV10", "program": "dft", "energy_above_hull_meV_per_atom": 23, "band_gap_eV": 0.26, "magnetic_order": "ferromagnetic"}, "notes_on_the_results": {"notes": ["Both edges belong to the majority spin.", "The remaining notes are on the crystal's structure and ground state.", "In its magnetic order, a distortion strains the crystal by up to 0.9% and shifts atoms by up to 0.05 Å, which is averaged out in the structure that is given."]}, "run_times": {"this_property": ["HSE06 single point with band energies, 2 runs (15 atoms, 18 k-points, spin-polarised): 42 s (bands at 6 k-points) and 45 s (bands at 5 k-points) on 16 vCPUs (Intel Xeon).", "PBEsol+U single point (15 atoms, 9 k-points, spin-polarised): 8 s on 4 vCPUs (Intel Xeon).", "HSE06 single point (15 atoms, 18 k-points, spin-polarised): 41 s on 16 vCPUs (Intel Xeon).", "Together these used 35 vCPU-minutes."]}}